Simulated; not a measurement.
{"formula": "Mo2Rh", "space_group": "I4/mmm", "property": "plasma frequency and Fermi velocity", "method": {"name": "r²SCAN", "program": "The DFT code and BoltzTraP2 26.3.1", "known_error": "In our tests on 28 metals, its plasma frequencies missed the measured ones by 13% in the median and were mostly too high, most of all in the magnets Fe and FeSn, at 1.7 and 2.6 times the measured."}, "notes": ["BoltzTraP2 interpolated the bands from 387 irreducible k-points. The sums over the Fermi surface are at 300 K, without spin–orbit coupling. The plasma frequency is Drude's, unscreened. All electrons are taken to have one mean free path λ, which isn't calculated. Correlations that make electrons heavier are left out."], "values": {"plasma_frequency_eV": 6.38, "rms_fermi_velocity_1e5_m_per_s": 7.52, "resistivity_times_mean_free_path_1e-16_ohm_m2": 9.63, "lowest_plasma_frequency_eV": 5.67, "highest_plasma_frequency_eV": 6.71, "resistivity_times_mean_free_path_along_best_axis_1e-16_ohm_m2": 8.65, "resistivity_times_mean_free_path_along_worst_axis_1e-16_ohm_m2": 12.4}, "structure": {"cell": {"a": 2.701, "c": 12.309}, "sites": [["Mo", "4e", 0, 0, 0.3413], ["Rh", "2a", 0, 0, 0]], "relaxed_in": "r²SCAN", "starting_structure": "a calculated one from the Alexandria database"}, "ground_state": {"method": "r²SCAN", "program": "dft", "energy_above_hull_meV_per_atom": 83, "magnetic_order": "none"}, "notes_on_the_results": {"notes": ["The plasma frequency is 6.71 eV in the ab plane and 5.67 along c, with a root mean square of 6.38. On their own k-mesh, these sums have 0.41 states per eV and atom at the Fermi level.", "The resistivity times λ is 8.65 × 10⁻¹⁶ Ω m² in the ab plane and 12.4 along c, with a harmonic mean of 9.63."]}, "run_times": {"this_property": ["r²SCAN single point with band energies, 3 runs (3 atoms, 1,125 k-points): from 13 s (bands at 157 k-points) to 15 s (bands at 387 k-points) on 4 vCPUs (Intel Xeon), summing to 42 s.", "BoltzTraP2, band interpolation and Boltzmann transport, 2 runs (3 atoms, 6 bands): 10 s (157 irreducible k-points) and 11 s (387 irreducible k-points) on 4 vCPUs.", "Together these used 4.2 vCPU-minutes."]}}